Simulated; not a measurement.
{"formula": "La4GeSb2Te", "space_group": "P2/m", "property": "band gap", "method": {"name": "HSE06, without phonons or spin–orbit coupling, but for the values that name the coupling", "program": "dft", "known_error": "In our tests HSE06 closed several narrow gaps, of up to 0.3 eV, and an optical one of 0.75 eV. A zero can also be false where the real crystal has a lower symmetry."}, "notes": ["The calculation keeps the crystal's symmetry, so it could miss a gap that needs orbitals or charges to order, or atoms to pair."], "structure": {"cell": {"a": 7.888, "b": 4.554, "c": 7.915, "beta": 109.27}, "sites": [["La", "2m", 0.2482, 0, 0.7627], ["La", "2n", 0.2415, 0.5, 0.2377], ["Ge", "1a", 0, 0, 0], ["Sb", "1e", 0.5, 0.5, 0], ["Sb", "1g", 0.5, 0, 0.5], ["Te", "1f", 0, 0.5, 0.5]], "relaxed_in": "r²SCAN+rVV10", "starting_structure": "a calculated one from the Alexandria database"}, "values": {"band_gap_eV": 0.0, "band_gap_with_spin_orbit_eV": 0.0}, "ground_state": {"method": "r²SCAN+rVV10", "program": "dft", "energy_above_hull_meV_per_atom": 25, "band_gap_eV": 0.0, "band_gap_with_spin_orbit_eV": 0.0, "magnetic_order": "none"}, "notes_on_the_results": {"notes": ["When HSE06 is made self-consistent with spin–orbit coupling, any gap is still under 0.05 eV."]}, "run_times": {"this_property": ["HSE06 single point with band energies (8 atoms, 54 k-points, bands at 5 k-points): 26 s on 16 vCPUs (AMD EPYC).", "HSE06+SOC single point with band energies (8 atoms, 54 k-points, bands at 2 k-points): 2.2 min on 32 vCPUs (AMD EPYC).", "Together these used 79 vCPU-minutes."]}}